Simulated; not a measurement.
{"formula": "Nb3Pb", "space_group": "Pm-3n", "property": "relaxed structure and ground state", "method": {"name": "r²SCAN+rVV10", "program": "dft", "spin_orbit_shift_from": {"band gap": "r²SCAN+rVV10+SOC", "formation energy": "r²SCAN+rVV10+SOC"}, "in_general": "The crystal is relaxed with density functional theory in a plane-wave PAW code, using r²SCAN+rVV10, with spin. That is r²SCAN, a meta-GGA functional, with the nonlocal rVV10 term for dispersion forces. DFT starts from a learned potential's guess (PET-MAD or PET-OMat) where that lies near the starting structure, and from the starting structure too where the guess goes far. A few collinear magnetic orders are tried wherever a moment survives, and the relaxation keeps the starting symmetry unless such an order lowers it. All this is at 0 K, for perfectly ordered crystals, without zero-point energy, spin–orbit coupling or a Hubbard U."}, "notes": ["This is the lowest state found from seven collinear starts."], "caution": "Some of these results are doubtful; see the notes after them.", "values": {"volume_Å3_per_atom": 18.98, "density_g_per_cm3": 10.63, "formation_energy_eV_per_atom": 0.007, "cohesive_energy_eV_per_atom": 5.85, "band_gap_eV": 0.0, "formation_energy_with_spin_orbit_eV_per_atom": 0.003, "band_gap_with_spin_orbit_eV": 0.0, "magnetic_order": "ferromagnetic", "net_spin_moment_μB_per_formula_unit": 0.32, "largest_atomic_spin_moment_μB": 0.06}, "structure": {"cell": {"a": 5.335}, "sites": [["Nb", "6c", 0.25, 0, 0.5], ["Pb", "2a", 0, 0, 0]], "relaxed_in": "r²SCAN+rVV10", "starting_structure": "a measured one from the Crystallography Open Database", "before_relaxation": {"space_group": "Pm-3n", "cell": {"a": 5.27}, "sites": [["Nb", "6c", 0.25, 0, 0.5], ["Pb", "2a", 0, 0, 0]]}}, "measured": ["Measured at an unlisted temperature: a = 5.270 Å (Monatshefte für Chemie 94, 473, 1963; COD 1523834). The relaxed volume is 3.8% larger."], "notes_on_the_results": {"notes": ["Relaxed Nb₃Pb: space group Pm-3n, 8 atoms in the primitive cell, 18.98 Å³ per atom, 10.63 g/cm³", "Neighbours: Nb has 10 Nb (2 at 2.67 and 8 at 3.27 Å) and 4 Pb at 2.98 Å. Pb has 12 Nb at 2.98 Å [icosahedron].", "Formation energy: 0.007 eV per atom, from bcc Nb (space group Im-3m) and fcc Pb (space group Fm-3m).", "Magnetism: ferromagnetic, with a net moment of 0.32 μB per formula unit (μ₀M = 0.049 T). The moments within atomic spheres, whose radii are about 0.4 of each atom's shortest bond and so grow with it, are Nb 0.06 μB. DFT often gives a metal weak moments that the real one lacks, so these may not be real.", "Band gap (r²SCAN+rVV10): none, so it is a metal. The density of states at the Fermi level, averaged over about 0.1 eV, is 1.47 per eV per atom. Its spin polarisation is 15%, in favour of the minority spin.", "In r²SCAN+rVV10 it is a metal with spin–orbit coupling and without it. The density of states isn't corrected, since the ground state and the runs with and without the coupling don't all have the same net moment, which may or may not be the coupling's doing.", "In r²SCAN+rVV10 the coupling lowers the formation energy by 0.004 eV per atom, to 0.003."]}, "run_times": {"this_calculation": ["r²SCAN+rVV10 single point, 6 runs (8 atoms): from 10 s (256 k-points, light settings) to 32 s (256 k-points, spin-polarised, light settings) on 4 vCPUs, summing to 1.7 min.", "r²SCAN+rVV10 single point, 3 runs (16 atoms, 128 k-points, spin-polarised, light settings): 10 to 14 s each on 16 vCPUs (Intel Xeon), summing to 35 s.", "r²SCAN+rVV10 relaxation, 2 runs (8 atoms, 256 k-points, spin-polarised, 4 steps): 8 to 12 s each on 16 vCPUs.", "r²SCAN+rVV10 single point with band energies, 2 runs (8 atoms, 9×9×9 k-mesh, bands at 68 k-points, spin-polarised): 9 to 24 s each on 16 vCPUs (Intel Xeon).", "r²SCAN+rVV10 single point with density of states, 2 runs (8 atoms, 128 k-points, 1,024-point k-mesh for the density of states, spin-polarised): 13 to 46 s each on 4 vCPUs.", "r²SCAN+rVV10+SOC single point with density of states (8 atoms, 128 k-points, 1,024-point k-mesh for the density of states): 3.2 min on 16 vCPUs (Intel Xeon).", "Together these used 85 vCPU-minutes."]}}